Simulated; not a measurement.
{"formula": "Mg14ZnSb", "space_group": "Amm2", "property": "electric field gradients and quadrupole couplings", "method": {"name": "r²SCAN", "program": "dft", "known_error": "In our tests on 74 crystals, 83 quadrupole couplings of various elements lay typically 10% from the measured ones, and within 25% four times in five, though small ones can be far off."}, "notes": ["The gradients are for atoms at rest. Vzz is the tensor's principal value of largest size. A coupling is the size of eQVzz/h, for the isotope's tabulated quadrupole moment Q (Stone, IAEA, INDC(NDS)-0833, 2021). A site's number counts its element's sites in the structure's order.", "Spin–orbit coupling is left out, which can move the gradients at and beside Sb. In our tests it moved some heavy elements' by next to nothing, and Bi's in Bi₂Se₃ by over half."], "caution": "Some of these results are doubtful; see the notes after them.", "values": {"sites": {"Mg1": {"Vzz_1e21_V_per_m2": 0.13, "asymmetry": 0.54, "isotope": "25Mg", "quadrupole_coupling_size_MHz": 0.631, "highest_NQR_line_MHz": 0.18}, "Mg2": {"Vzz_1e21_V_per_m2": null}, "Mg3": {"Vzz_1e21_V_per_m2": 0.54, "asymmetry": 0.29, "isotope": "25Mg", "quadrupole_coupling_size_MHz": 2.6, "highest_NQR_line_MHz": 0.767}, "Mg4": {"Vzz_1e21_V_per_m2": 0.18, "asymmetry": 0.18, "isotope": "25Mg", "quadrupole_coupling_size_MHz": 0.858, "highest_NQR_line_MHz": 0.256}, "Mg5": {"Vzz_1e21_V_per_m2": 0.25, "asymmetry": 0.51, "isotope": "25Mg", "quadrupole_coupling_size_MHz": 1.18, "highest_NQR_line_MHz": 0.34}, "Mg6": {"Vzz_1e21_V_per_m2": -0.74, "asymmetry": 0.97, "isotope": "25Mg", "quadrupole_coupling_size_MHz": 3.55, "highest_NQR_line_MHz": 0.944}, "Mg7": {"Vzz_1e21_V_per_m2": -0.35, "asymmetry": 0.97, "isotope": "25Mg", "quadrupole_coupling_size_MHz": 1.69, "highest_NQR_line_MHz": 0.449}, "Zn": {"Vzz_1e21_V_per_m2": 3.31, "asymmetry": 0.24, "isotope": "67Zn", "quadrupole_coupling_size_MHz": 9.75, "highest_NQR_line_MHz": 2.89}, "Sb": {"Vzz_1e21_V_per_m2": 3.16, "asymmetry": 0.49, "Vzz_axis": "along a", "isotope": "121Sb", "quadrupole_coupling_size_MHz": 41.5, "highest_NQR_line_MHz": 11.9}}}, "structure": {"cell": {"a": 10.167, "b": 6.425, "c": 10.82}, "sites": [["Mg", "2a", 0, 0, 0], ["Mg", "2a", 0, 0, 0.4994], ["Mg", "4c", 0.2477, 0, 0.6716], ["Mg", "4c", 0.2535, 0, 0.17], ["Mg", "4d", 0, 0.2496, 0.2521], ["Mg", "4e", 0.5, 0.25, 0.7478], ["Mg", "8f", 0.2588, 0.2439, 0.9218], ["Zn", "2b", 0.5, 0, 0.0064], ["Sb", "2b", 0.5, 0, 0.5023]], "relaxed_in": "r²SCAN", "starting_structure": "a calculated one from the Alexandria database"}, "ground_state": {"method": "r²SCAN", "program": "dft", "energy_above_hull_meV_per_atom": 75, "magnetic_order": "none"}, "notes_on_the_results": {"notes": ["In 10²¹ V/m², Vzz comes out as +0.1 (asymmetry 0.82) at Mg2. That isn't given as a value, since it changes much with the k-points.", "By Löwdin's projections, Sb's p orbital along the axis of Vzz holds 1.55 electrons, and the two across it 1.57 each on average. These counts move charge from anions to cations, so they compare only between sites with like neighbours, and to about 0.03 electron. In our tests an imbalance of under 0.2 electron followed the gradient poorly.", "At Mg1, Mg3, Mg4, Mg5, Mg6, Mg7 and Zn, a coarser mesh of k-points may change the gradient by up to a quarter, or by 0.04 × 10²¹ V/m² where it is small.", "Where the asymmetry is near 1, Vzz's sign and axis say little.", "The remaining notes are on the crystal's structure and ground state.", "Another structure of this formula, one from the Materials Project in space group P-6m2, lies 8 meV per atom below the crystal."]}, "run_times": {"this_property": ["r²SCAN single point with electric field gradients, 2 runs (16 atoms): 23 s (256 k-points) and 35 s (600 k-points) on 16 vCPUs (Intel Xeon).", "r²SCAN single point (16 atoms, 640 k-points): 87 s on 16 vCPUs (Intel Xeon).", "Together these used 39 vCPU-minutes."]}}